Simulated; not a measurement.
{"formula": "Sc2CrSi2", "space_group": "C2/m", "property": "orbital make-up of the electronic states", "method": {"name": "r²SCAN, with Löwdin's projections of the states", "program": "our DFT code", "known_error": "In our tests on 61 crystals, our DFT code and VASP agreed within 0.05 eV on a centre and 1 point on a share nine times in ten, but another choice of orbitals often changes a share by 10 to 60% of itself, and typically moves a centre by 0.1 eV, or by 0.3 for an early metal's d and 0.7 for a metal's p."}, "notes": ["Our DFT code projects the states on free atoms' orbitals, made orthogonal by Löwdin's method, and our own script averages over energy, so counts and shares are approximate.", "A shell's centre is the mean energy of the middle 80% of its filled states, over all its element's atoms, and its marks are the means around their 10% and 90% points. Its count includes its share of the bonds, so a formally empty shell has one too.", "Energies are from the Fermi level, and states are counted down to −17 eV. A shell may have gaps between its marks, so its centre is a mean and needn't be a level. Weight in a distant band can pull a mark far out, and the centre too.", "Densities of states are of both spins, and are converged to about 5%, except beside narrow peaks and in dips. Those at the Fermi level are averaged over about 0.1 eV, so beside a steep edge they take in its tail.", "The rest of the states lies in shells that aren't named, such as most elements' outer s, or in no orbital, as between the atoms. Most metals' empty p shells aren't projected on, so their neighbours' counts and shares take in part of that weight.", "The d shell of Sc is wide enough to take in part of the neighbours' states, so its weight in the filled states and at the Fermi level can be too high.", "The remaining notes are on the crystal's structure and ground state.", "r²SCAN puts the magnetic metals Cr, Fe and Co too low in energy beside many of their compounds, so one that has been made can seem unstable, most of all where that element is among its competing phases.", "r²SCAN can give a metal moments that are too large, or that the real one lacks, and can choose the wrong order."], "structure": {"cell": {"a": 10.463, "b": 3.996, "c": 9.534, "beta": 118.34}, "sites": [["Sc", "4i", 0.0077, 0, 0.1786], ["Sc", "4i", 0.1856, 0, 0.6052], ["Cr", "4i", 0.2756, 0, 0.1266], ["Si", "4i", 0.3701, 0, 0.9329], ["Si", "4i", 0.4861, 0, 0.6176]], "relaxed_in": "r²SCAN", "starting_structure": "a calculated one from the Alexandria database"}, "values": {"filled_shells": {"Sc 3d": {"electrons_per_atom": 1.9, "centre_eV": -1.79, "lower_mark_eV": -5.6, "upper_mark_eV": -0.3}, "Cr 3d": {"electrons_per_atom": 5.1, "centre_eV": -2.03, "lower_mark_eV": -4.0, "upper_mark_eV": -0.6}, "Si 3p": {"electrons_per_atom": 3.2, "centre_eV": -3.0, "lower_mark_eV": -5.8, "upper_mark_eV": -1.1}}, "states_at_the_fermi_level_per_eV_per_atom": 0.49, "mean_states_per_eV_per_atom_in_ranges_from_the_fermi_level": {"−1.5 to 0 eV": 0.66, "−0.3 to 0 eV": 0.4, "0 to 0.3 eV": 0.54, "0 to 1.5 eV": 0.6}, "shares_at_the_fermi_level_percent": {"Sc 3d": 53, "Cr 3d": 27, "Si 3p": 10, "the rest": 10}, "states_at_the_fermi_level_per_eV_per_atom_of_its_element": {"Sc 3d": 0.65, "Cr 3d": 0.66, "Si 3p": 0.13}}, "ground_state": {"method": "r²SCAN", "program": "our DFT code", "energy_above_hull_meV_per_atom": 40, "magnetic_order": "antiferromagnetic"}, "notes_on_the_results": {"notes": ["Within 1.5 eV of the Fermi level the density of states, per eV and atom and averaged over about 0.1 eV, is highest (0.95) at −1.25 eV. Within 1.5 eV of the Fermi level it is lowest (0.34) at −0.15 eV."]}, "run_times": {"this_property": ["Our DFT code, r²SCAN single point with density of states (10 atoms, 10×10×10 k-mesh, 18×18×18 k-mesh for the density of states, spin-polarised): 9.6 min on 16 vCPUs (Intel Xeon)."]}}